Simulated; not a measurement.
{"formula": "KSrCuH4", "space_group": "P2_1/m", "property": "relaxed structure and formation energy", "method": {"name": "r²SCAN", "program": "dft", "known_error": "On compounds other than oxides and halides in our tests, it missed measured formation enthalpies by 0.06 eV per atom and volumes by 1.6% on average. Its competing phases and elements may have used any of our builds. Put on one zero, their energies agreed within 0.13 meV per atom in nine of ten, but about one magnetic run in fifty ended in another state."}, "notes": ["A learned potential took the relaxation's first steps, and DFT finished it. No distortion of lower symmetry was looked for, except any that an order of spins or orbitals brings, so the crystal may be unstable against one.", "The hull is built from a list of measured and predicted phases of these elements, in the same method. Most of those were relaxed by a learned potential and then loosely by DFT, which in a few left the potential's cell as it was.", "In our tests the cohesive energies of 22 transition metals missed by 0.4 eV per atom on average, and a compound carries its elements' errors in proportion.", "The formation energy leaves out zero-point energy, which matters with so much hydrogen.", "A label such as H1 counts that element's sites, in the structure's order.", "The formation energy is relative to bcc K, fcc Sr (ferromagnetic in r²SCAN, unlike the real metal; the moments lower that metal by about 8 meV per Sr atom), fcc Cu and H₂ molecules.", "Our list of phases has no other structure of this formula, so none was compared.", "The gap in r²SCAN is typically 20 to 30% too narrow, by our tests."], "structure": {"cell": {"a": 5.489, "b": 5.521, "c": 7.528, "beta": 95.28}, "sites": [["K", "2e", 0.2403, 0.25, 0.4008], ["Sr", "2e", 0.7243, 0.25, 0.9828], ["Cu", "2e", 0.2146, 0.25, 0.8073], ["H", "2e", 0.2054, 0.25, 0.025], ["H", "2e", 0.9463, 0.25, 0.7028], ["H", "4f", 0.3887, 0.0208, 0.7674]], "relaxed_in": "r²SCAN", "before_relaxation": {"source": "a guess, made by putting other elements into another crystal's structure, and relaxing or resizing it with learned potentials", "space_group": "P2_1/m", "cell": {"a": 5.421, "b": 5.488, "c": 7.619, "beta": 96.38}, "sites": [["K", "2e", 0.2421, 0.25, 0.4016], ["Sr", "2e", 0.7199, 0.25, 0.9838], ["Cu", "2e", 0.2082, 0.25, 0.8036], ["H", "2e", 0.2102, 0.25, 0.0206], ["H", "2e", 0.9322, 0.25, 0.7003], ["H", "4f", 0.3799, 0.0184, 0.759]]}}, "values": {"formation_energy_eV_per_atom": -0.417, "energy_above_hull_meV_per_atom": 0, "cohesive_energy_eV_per_atom": 2.69, "band_gap_eV": 2.84, "gap_is_direct": false, "least_direct_gap_eV": 2.93, "density_g_per_cm3": 2.84, "volume_Å3_per_atom": 16.23, "magnetic_order": "none", "dimensions_of_bonding": 3, "is_polar": false, "nearest_neighbours_Å": {"Cu–H": 1.6, "Sr–H": 2.52, "K–H": 2.82}, "neighbours": {"K": "8 H at 2.82 to 3.08 Å and 1 Cu at 3.08 Å", "Sr": "9 H at 2.52 to 2.89 Å", "Cu": "4 H (1 at 1.60, 2 at 1.63 and 1 at 1.64 Å) [CuH₄ tetrahedron, angles 102 to 116°]", "H1": "1 Cu at 1.64 Å, 4 Sr (1 at 2.63, 2 at 2.79 and 1 at 2.89 Å) and 1 K at 2.82 Å", "H2": "1 Cu at 1.60 Å, 1 Sr at 2.53 Å and 3 K (1 at 2.91 and 2 at 3.02 Å)", "H3": "1 Cu at 1.63 Å, 2 Sr at 2.52 and 2.66 Å and 2 K at 2.91 and 3.08 Å"}, "shortest_distances_of_other_pairs_Å": {"Sr–Cu": 2.98, "Sr–Sr": 3.72}, "lowest_mixture_of_other_formulas": [{"formula": "KCuH2", "space_group": "C2/m", "share_of_atoms": 0.571, "formation_energy_eV_per_atom": -0.199, "structure_is_by_analogy": true}, {"formula": "SrH2", "space_group": "Pnma", "share_of_atoms": 0.429, "formation_energy_eV_per_atom": -0.661, "structure_is_from": "the Materials Project"}], "energy_above_that_mixture_meV_per_atom": -20}, "notes_on_the_results": {"notes": ["Through its 9 H, Sr shares faces with 2 Sr and 1 Cu, edges with 2 Sr and 3 Cu, and corners with 4 Sr. Through its 4 H, Cu shares a face with 1 Sr, and edges with 3 Sr. That count leaves out K.", "The relaxed crystal is itself among the listed phases, one built by analogy with a form of KCaCuH₄.", "No moments survive from a start with parallel spins.", "The band gap is indirect, from Γ to a point near k = (0.36, 0.34, −0.01). The least direct gap lies at a point near k = (0.36, 0.34, −0.01). Here k is in the reciprocal axes of the conventional cell."]}, "run_times": {"relaxation_and_ground_state": ["The learned potential PET-MAD, first guess at the structure, which DFT may not use (14 atoms): 9 s on 4 vCPUs (AMD EPYC).", "r²SCAN single point, 2 runs (14 atoms): 8 s (40 k-points, spin-polarised) and 8 s (168 k-points) on 4 vCPUs (AMD EPYC).", "r²SCAN relaxation (14 atoms, 40 k-points, 6 steps): 22 s on 4 vCPUs (Intel Xeon).", "r²SCAN single point with band energies (14 atoms, 40 k-points, bands at 114 k-points): 4 s on 16 vCPUs (AMD EPYC).", "r²SCAN single point with band energies, 2 runs (14 atoms, 40 k-points): 8 s (bands at 17 k-points) and 10 s (bands at 56 k-points) on 4 vCPUs (AMD EPYC).", "Together these used 5.4 vCPU-minutes."]}}